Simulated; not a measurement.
{"formula": "GaSnO2F", "space_group": "P4mm", "property": "effective masses", "method": {"name": "r²SCAN without spin–orbit coupling or phonons, as the bare bands' conductivity masses, averaged over each edge's carriers at 300 K", "program": "The DFT code and BoltzTraP2 26.3.1", "known_error": "In our tests against HSE06 with spin–orbit coupling, r²SCAN's mean masses were 8% off for the electrons of 12 semiconductors and 13% off for the holes of nine, which were mostly too light."}, "notes": ["A carrier's mass is the harmonic mean over directions.", "The distance to the next band is the least at one k-point, among the states within 0.1 eV of the edge.", "The remaining notes are on the crystal's structure and ground state.", "The gap in r²SCAN is typically 20 to 30% too narrow, by our tests."], "caution": "Some of these results are doubtful; see the notes after them.", "values": {"electron_mass_mₑ": 0.5, "electron_masses_by_direction_mₑ": {"in the ab plane": 0.38, "along c": 1.5}, "electron_density_of_states_mass_mₑ": 0.67, "effective_density_of_conduction_states_at_300_K_per_cm3": 1.4e+19, "conduction_bottom_at": "Γ", "distance_to_the_next_conduction_band_eV": 1.15, "hole_mass_mₑ": 1.7, "hole_masses_by_direction_mₑ": {"in the ab plane": 1.2, "along c": 9.9}, "hole_density_of_states_mass_mₑ": 4.2, "effective_density_of_valence_states_at_300_K_per_cm3": 2.1e+20, "valence_top_at": "R", "distance_to_the_next_valence_band_eV": 2.87}, "structure": {"cell": {"a": 3.747, "c": 4.894}, "sites": [["Ga", "1a", 0, 0, 0], ["Sn", "1b", 0.5, 0.5, 0.3842], ["O", "2c", 0.5, 0, 0.1211], ["F", "1a", 0, 0, 0.6279]], "relaxed_in": "r²SCAN", "starting_structure": "a calculated one from the Open Quantum Materials Database"}, "ground_state": {"method": "r²SCAN", "program": "dft", "energy_above_hull_meV_per_atom": 85, "magnetic_order": "none"}, "notes_on_the_results": {"notes": ["HSE06 puts the conduction bottom at Z, so the electrons' masses may differ from these."]}, "run_times": {"this_property": ["r²SCAN single point with band energies, 6 runs (5 atoms, 150 k-points): from 6 s (bands at 244 k-points) to 15 s (bands at 320 k-points) on 4 vCPUs (AMD EPYC), summing to 55 s.", "BoltzTraP2, band interpolation and Boltzmann transport (5 atoms, 2 bands, 645 irreducible k-points): 32 s on 4 vCPUs (Intel Xeon).", "Together these used 5.8 vCPU-minutes."]}}